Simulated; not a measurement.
{"formula": "AgMoSbO6", "space_group": "P-31c", "property": "Bader charges", "method": {"name": "r²SCAN, with Bader's analysis of the density", "program": "our DFT code", "known_error": "In our tests on over 100 crystals, our DFT code's and VASP's mean charges of an element differed by 0.01 e in the median, and by about 0.3 e at most, in perchlorates, where our DFT code's match a calculation with all the electrons."}, "notes": ["A Bader charge is not an oxidation state: in a salt it's usually smaller, and in an alloy it also counts how the atoms share the space.", "Our own script averages the atoms' charges, and gives any maximum of the density on a bond between two like atoms of a non-metal or metalloid to those atoms.", "The values leave out spin–orbit coupling.", "The remaining notes are on the crystal's structure and ground state.", "r²SCAN puts Cu's and Ag's filled d levels too high, so such a compound's gap is typically 0.8 to 1.5 eV too narrow, and can close."], "structure": {"cell": {"a": 5.264, "c": 9.94}, "sites": [["Ag", "2b", 0, 0, 0], ["Mo", "2c", "1/3", "2/3", 0.25], ["Sb", "2d", "2/3", "1/3", 0.25], ["O", "12i", 0.0086, 0.388, 0.1418]], "relaxed_in": "r²SCAN", "starting_structure": "a calculated one from the Alexandria database"}, "values": {"mean_charges_e": {"Ag": 0.85, "Mo": 2.83, "Sb": 3.06, "O": -1.12}, "mean_basin_volumes_Å3": {"Ag": 18.3, "Mo": 8.7, "Sb": 9.2, "O": 13.8}}, "ground_state": {"method": "r²SCAN", "program": "our DFT code", "energy_above_hull_meV_per_atom": 115, "magnetic_order": "none"}, "run_times": {"this_property": ["Our DFT code, r²SCAN single point with Bader charges (18 atoms, 196 k-points): 23 s on 4 vCPUs (AMD EPYC)."]}}